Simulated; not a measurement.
{"formula": "Na2Ti2As2O", "space_group": "I4/mmm", "property": "sound speeds, the Debye temperature, and rough estimates of the thermal conductivity", "method": {"name": "Christoffel's equation for sound, starting from the crystal as relaxed in r²SCAN", "program": "dft", "run_in": "r²SCAN", "by_quantity": ["Debye temperature, longitudinal speed of sound, transverse speed of sound: r²SCAN, from the elastic constants"], "in_general": "The elastic constants, from strained cells in the ground state's own method, give the speeds and the Debye temperature. Cahill's model gives the conductivity of a glass, and Slack's formula a rough one for the crystal, with no scattering calculated and the anharmonicity guessed from Poisson's ratio. In our test on 51 measured crystals, with r²SCAN's elastic constants, Slack's was typically off by a factor of 2.6, either way. The ground state's own program gives the stresses. Our own scripts fit the elastic constants to them, and apply the published formulas."}, "values": {"longitudinal_sound_speed_of_a_polycrystal_in_km/s": 5.47, "shear_sound_speed_of_a_polycrystal_in_km/s": 3.17, "Debye_mean_of_the_sound_speeds_in_km/s": 3.43, "highest_sound_speed_in_any_direction_in_km/s": 6.9, "lowest_sound_speed_in_any_direction_in_km/s": 2.65, "acoustic_impedance_of_a_polycrystal_in_MRayl": 22.2, "Debye_temperature_from_the_elastic_constants_in_K": 390, "least_lattice_thermal_conductivity_at_300_K_by_Cahill's_model_in_W/(m_K)": 0.86, "lattice_thermal_conductivity_at_300_K_by_Slack's_formula_in_W/(m_K)": 9.0}, "structure": {"cell": {"a": 4.065, "c": 15.218}, "sites": [["Na", "4e", 0, 0, 0.1811], ["Ti", "4c", 0, 0.5, 0], ["As", "4e", 0, 0, 0.3818], ["O", "2a", 0, 0, 0]], "relaxed_in": "r²SCAN", "starting_structure": "a calculated one from the Materials Project"}, "notes_on_the_results": {"notes": ["Sound, from the elastic constants by the DFT code's r²SCAN: in a polycrystal 5.47 km/s lengthwise and 3.17 in shear, from a bulk modulus of 67.2 GPa, a shear modulus of 40.8 GPa and a density of 4.06 g/cm³. Its acoustic impedance is 22.2 MRayl.", "The three waves' speeds in km/s are 6.23, 4.24 and 2.65 along a; 4.57, 2.65 and 2.65 along c. Over all directions they range from 2.65 to 6.90.", "Debye temperature: 390 K, from a mean speed of 3.43 km/s, which is over the single crystal's directions and weights the slowest waves most.", "Cahill's model gives 0.86 W/(m K) at 300 K for the conductivity that its lattice would have as a glass, which is roughly the least that it could have.", "Slack's formula gives 9 W/(m K) at 300 K, for 7 atoms in the primitive cell and a Grüneisen parameter of 1.49, which is only guessed from Poisson's ratio, 0.25. No scattering of phonons was calculated."]}, "run_times": {"this_calculation": ["r²SCAN relaxation in a fixed cell for the elastic constants, 9 runs (28 atoms, 6×6×6 k-mesh, spin-polarised): from 2.1 min (3 steps) to 17 min (8 steps) on 16 vCPUs, summing to 59 min."]}}